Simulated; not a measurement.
{"formula": "Ca2MnNi4Ge3", "space_group": "P-4m2", "property": "magnetocrystalline anisotropy and orbital moments", "method": {"name": "r²SCAN with spin–orbit coupling, in the projected form, by second variation, summed by tetrahedra", "program": "dft", "known_error": "On 20 ferromagnetic metals in our tests, given their measured structures and orders, it had the measured easy direction for 16 and the anisotropy constant within a factor of two for 10, but another order can reverse its sign. r²SCAN has no unique form for spins that can tilt. On 60 random magnets with small cells, in the DFT code but with smearing, older PAW data and coarser k-meshes, the spin–orbit part in its multicollinear form, which we trust less, differed from the projected form's by a median of 21%, and had the other sign for 6. In the projected form, second variation came within 10% of self-consistent runs for 56 of the 58 of those that had both."}, "notes": ["In the calculated order, spins are opposed in all of the Mn–Mn pairs at 4.06 Å and in none at 5.73 Å. The real crystal's pattern can be another.", "The anisotropy is for 0 K, and includes the dipolar energy. We haven't tested the orbital moments against measurements.", "The remaining notes are on the crystal's structure and ground state.", "r²SCAN can give a metal moments that are too large, or that the real one lacks, and can choose the wrong order."], "structure": {"cell": {"a": 4.055, "c": 9.802}, "sites": [["Ca", "2g", 0, 0.5, 0.2554], ["Mn", "1a", 0, 0, 0], ["Ni", "1c", 0.5, 0.5, 0.5], ["Ni", "1d", 0, 0, 0.5], ["Ni", "2g", 0, 0.5, 0.8665], ["Ge", "1b", 0.5, 0.5, 0], ["Ge", "2g", 0, 0.5, 0.6256]], "relaxed_in": "r²SCAN", "starting_structure": "a calculated one from the Alexandria database"}, "values": {"anisotropy_constant_MJ_per_m3": 0.038, "anisotropy_energy_meV_per_magnetic_atom": 0.038, "easy_axis": "c", "direction_is_clear_of_the_k_point_error": true, "orbital_moments_μB": {"spins along c": {"Mn": 0.015}, "spins along a": {"Mn": 0.015}}}, "ground_state": {"method": "r²SCAN", "program": "dft", "energy_above_hull_meV_per_atom": 40, "magnetic_order": "antiferromagnetic"}, "notes_on_the_results": {"notes": ["Spin–orbit coupling is added to the collinear state by second variation. In r²SCAN the spin moments within atomic spheres are Mn ±3.67 μB.", "The easy axis is c. Spins at right angles to it, along a, cost 0.0383 meV per magnetic atom more, so K = 0.0381 MJ/m³, to within about 0.0049 from the k-points and how they are summed.", "In meV per magnetic atom, the energy along a less that along c is made of +0.0233 from spin–orbit coupling in second variation with smearing, −0.0004 from removing the smearing and +0.0155 from the dipolar fields between the atoms (without a sample's shape). Half the change in each element's spin–orbit energy is Ca −0.0008, Mn +0.0148, Ni +0.0090, Ge +0.0012. That splits what two elements cause together equally between them, and would add up to the first part if second order were exact.", "Orbital moments are means over a site's atoms, projected on orthogonalised (Löwdin) atomic orbitals, in second variation, and positive where parallel to the atom's spin.", "The dipolar part is summed over the spin density of the run without spin–orbit coupling. It leaves out each atom's field on itself, taking an atom to be all the points that lie nearest to it. With touching spheres as the atoms, it would be +0.0154 meV per magnetic atom, in place of +0.0155.", "In its projected form, r²SCAN sees the spin density only along the direction that is being tested, so a tilt of the spins away from that direction has no exchange field.", "The finest k-mesh has 1,176 points. The directions' energies are summed on it by tetrahedra, which have no smearing but converge more slowly with the k-mesh. The density, the spin and orbital moments and the elements' shares have a Gaussian smearing of 0.1 eV. The PAW data and the cutoff, of 528 eV, are the defaults of the DFT code."]}, "run_times": {"this_property": ["r²SCAN single point (20 atoms, 147 k-points, spin-polarised): 44 s on 8 vCPUs (Intel Xeon).", "NumPy and SciPy, dipolar sum over the spin density: 11 s on 8 vCPUs (Intel Xeon).", "r²SCAN single point with force-theorem magnetic anisotropy, continued from the converged state (20 atoms, 147 k-points, 1,176-point k-mesh for the non-self-consistent bands, spin-polarised): 8.2 min on 8 vCPUs (Intel Xeon).", "Together these used 73 vCPU-minutes."]}}